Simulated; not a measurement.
{"formula": "UNbB4", "space_group": "P6/mmm", "property": "plasma frequency and Fermi velocity", "method": {"name": "r²SCAN", "program": "The DFT code and BoltzTraP2 26.3.1", "known_error": "In our tests on 28 metals, its plasma frequencies missed the measured ones by 13% in the median and were mostly too high, most of all in the magnets Fe and FeSn, at 1.7 and 2.6 times the measured."}, "notes": ["BoltzTraP2 interpolated the bands from 845 irreducible k-points. The sums over the Fermi surface are at 300 K, without spin–orbit coupling. The plasma frequency is Drude's, unscreened. All electrons are taken to have one mean free path λ, which isn't calculated. Correlations that make electrons heavier are left out.", "In reality an actinide's 5f bands are much changed by spin–orbit coupling and by correlation, which are left out, so these figures are only a rough guide wherever those bands reach the Fermi level.", "These are the figures of the magnetic order that is given, and can change much with that order.", "The remaining notes are on the crystal's structure and ground state.", "A partly filled 5f shell has several states in r²SCAN, and a calculation can end in one that is up to 0.1 eV per atom above the lowest, with another gap and another ranking of the magnetic orders. In our tests, r²SCAN's volumes for metals with moments on uranium ran from 4% too small to 7% too large.", "DFT can miss strong correlation in the 5f bands of uranium, so the real states at the Fermi level may be quite different.", "r²SCAN can give a metal moments that are too large, or that the real one lacks, and can choose the wrong order."], "caution": "The crystal's structure or ground state is in some doubt; see the notes after the results.", "values": {"plasma_frequency_eV": 3.56, "rms_fermi_velocity_1e5_m_per_s": 3.68, "resistivity_times_mean_free_path_1e-16_ohm_m2": 16.6, "lowest_plasma_frequency_eV": 2.52, "highest_plasma_frequency_eV": 3.98, "resistivity_times_mean_free_path_along_best_axis_1e-16_ohm_m2": 13.2, "resistivity_times_mean_free_path_along_worst_axis_1e-16_ohm_m2": 34.2}, "structure": {"cell": {"a": 3.088, "c": 7.389}, "sites": [["U", "1a", 0, 0, 0], ["Nb", "1b", 0, 0, 0.5], ["B", "4h", "1/3", "2/3", 0.2727]], "relaxed_in": "r²SCAN", "starting_structure": "a calculated one, made by putting other elements into a structure from the Materials Project or the Crystallography Open Database and relaxing it with the learned potential PET-OMat"}, "ground_state": {"method": "r²SCAN", "program": "dft", "energy_above_hull_meV_per_atom": 0, "magnetic_order": "antiferromagnetic", "kind_of_order_is_decided_in_this_method": false}, "notes_on_the_results": {"notes": ["The plasma frequency is 3.98 eV in the ab plane and 2.52 along c, with a root mean square of 3.56. On their own k-mesh, these sums have 0.37 states per eV and atom at the Fermi level.", "The resistivity times λ is 13.2 × 10⁻¹⁶ Ω m² in the ab plane and 34.2 along c, with a harmonic mean of 16.6.", "The remaining notes are on the crystal's structure and ground state.", "The ground state's moments on uranium are the spins alone, without the orbital moments that spin–orbit coupling brings. The real moments on uranium, and their order, may be quite different, and in many such metals they vanish.", "The magnetic order is undecided, since the lowest states are too close to rank with confidence."]}, "run_times": {"this_property": ["r²SCAN single point with band energies, 7 runs (12 atoms, 1,024 k-points, spin-polarised): from 11 s (bands at 81 k-points) to 44 s (bands at 845 k-points) on 16 vCPUs (Intel Xeon), summing to 3.4 min.", "BoltzTraP2, band interpolation and Boltzmann transport, 4 runs (12 atoms, 16 bands): from 8 s (81 irreducible k-points) to 15 s (845 irreducible k-points) on 4 vCPUs (AMD EPYC), summing to 42 s.", "Together these used 57 vCPU-minutes."]}}